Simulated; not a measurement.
{"formula": "Zr5Co2Pt", "space_group": "I4/mcm", "property": "electric field gradients and quadrupole couplings", "method": {"name": "r²SCAN", "program": "dft", "known_error": "These runs use's own PAW data, which differ from the ground state's."}, "notes": ["The gradients are for atoms at rest. Vzz is the tensor's principal value of largest size. A coupling is the size of eQVzz/h, for the isotope's tabulated quadrupole moment Q (Stone, IAEA, INDC(NDS)-0833, 2021). A site's number counts its element's sites in the structure's order.", "Spin–orbit coupling is left out, which can move the gradients at and beside Pt. In our tests it moved some heavy elements' by next to nothing, and Bi's in Bi₂Se₃ by over half.", "We haven't compared a gradient at Pt with measurement, so the known error doesn't cover it.", "The remaining notes are on the crystal's structure and ground state.", "r²SCAN puts the magnetic metals Cr, Fe and Co too low in energy beside many of their compounds, so one that has been made can seem unstable, most of all where that element is among its competing phases."], "caution": "Some of these results are doubtful; see the notes after them.", "structure": {"cell": {"a": 6.81, "c": 12.764}, "sites": [["Zr", "4c", 0, 0, 0], ["Zr", "16l", 0.163, 0.663, 0.1419], ["Co", "8h", 0.3678, 0.8678, 0], ["Pt", "4a", 0, 0, 0.25]], "relaxed_in": "r²SCAN", "starting_structure": "a calculated one from the Alexandria database"}, "values": {"sites": {"Zr1": {"Vzz_1e21_V_per_m2": 4.54, "asymmetry": 0.0, "isotope": "91Zr", "quadrupole_coupling_size_MHz": 19.3, "highest_NQR_line_MHz": 5.79}, "Zr2": {"Vzz_1e21_V_per_m2": 3.46, "asymmetry": 0.67, "isotope": "91Zr", "quadrupole_coupling_size_MHz": 14.7, "highest_NQR_line_MHz": 4.11}, "Co": {"Vzz_1e21_V_per_m2": 3.51, "asymmetry": 0.61, "isotope": "59Co", "quadrupole_coupling_size_MHz": 35.6, "highest_NQR_line_MHz": 7.34}, "Pt": {"Vzz_1e21_V_per_m2": -0.9, "asymmetry": 0.0, "Vzz_axis": "along c (towards a neighbouring Zr)"}}}, "ground_state": {"method": "r²SCAN", "program": "dft", "energy_above_hull_meV_per_atom": 68, "magnetic_order": "none"}, "notes_on_the_results": {"notes": ["At Pt, a coarser mesh of k-points changes the gradient by 12%.", "By Löwdin's projections in the DFT code, Pt's d orbitals hold 8.87 electrons, and dxy + dx²−y² − (dxz + dyz)/2 − dz² is +0.02, with z along the axis of Vzz. These counts move charge from anions to cations, so they compare only between sites with like neighbours, and to about 0.03 electron. A positive imbalance makes Vzz more positive, but uneven p orbitals, which aren't counted, often outweigh it.", "The gradient at Pt is what is left of large parts that cancel.", "At Zr1, Zr2 and Co, a coarser mesh of k-points may change the gradient by up to a quarter, or by 0.04 × 10²¹ V/m² where it is small."]}, "run_times": {"this_property": ["r²SCAN single point with electric field gradients (16 atoms, 800 k-points): 3.1 min on 4 vCPUs (Intel Xeon).", "r²SCAN single point with electric field gradients on a coarser k-mesh as a check (16 atoms, 288 k-points): 66 s on 4 vCPUs (Intel Xeon).", "r²SCAN single point (16 atoms, 288 k-points): 25 s on 4 vCPUs (AMD EPYC).", "Together these used 18 vCPU-minutes."]}}